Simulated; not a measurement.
{"material": "amorphous GeO₂", "defect": "Y in place of Ge", "method": "These results are calculated by density functional theory, in the hybrid HSE06 unless a key names another functional. The film is modelled by 6 periodic cells, with no surface, which were chosen from 11 for a low energy and a wide gap. First the learned potential PET-MAD-S 1.6 quenched them from the melt at about 60 K/ps, with springs to keep hot anions from pairing. r²SCAN then aged each by keeping whichever of over 100 local disturbances lowered it, and r²SCAN+rVV10 relaxed it to zero stress. Plain r²SCAN then relaxed its atoms once more. Each site is a random Ge atom of a cell. The film only relaxes about the defect, and isn't melted or annealed with it, so an impurity that was there during growth may be bonded otherwise. Our plane-wave PAW DFT code relaxed each charge at fixed volume and spin, first in r²SCAN (500 eV) from distorted starts and from the neighbouring charges' structures, and then in HSE06 (450 eV) from the best of those, at the k-point (¼, ¼, ¼), with Γ too for the band edges. Spin–orbit coupling and zero-point motion are left out. Charged cells have Kumagai and Oba's correction, and vertical levels that of Gake et al., both in our own code, with the film's dielectric constants from perturbation theory in r²SCAN, at Γ in one to three of its cells.", "known_error": "In our tests, mostly on vacancies, H and main-group guests in oxides and nitrides, a site's thermodynamic level in HSE06 moved by 0.05 eV in VASP at the same structures (root mean square), by 0.2 in a cell four times as large, and by 0.2 with 60% more starts, which moved a mean of six sites by 0.1. Most hardly moved, and a few by 1 eV or more. Those starts moved HSE06's vertical levels by 0.4 eV, and formation energies in both HSE06 and r²SCAN by 0.2, apart from two sites in Si₃N₄. Where we compared them, HSE06's gaps of such cells lay from about 1.5 eV under measured ones (SiO₂ and AlN) to about 1 over (Nb₂O₅), so whether a level near an edge is in a real film's gap isn't settled.", "check_against_measurements": "In HSE06, eleven vertical levels in amorphous oxides were 0.9 eV from measured absorption, photoemission and detrapping energies (root mean square), which misses our bar of 0.6, though an absorption also has the attraction that these leave out. The error in a change was 1.2 eV, against 2.1 for predicting none. HSE06's thermodynamic levels in two silicate glasses failed against redox potentials in melts: under 80% of pairs were in order, and changes were worse than predicting none. A melt compensates each charge and these cells don't, and the errors follow the defect's charge, by about 1 eV for each unit.", "definitions": "A level is the Fermi level at which two relaxed charges are equal in energy, whatever barrier lies between them. A vertical level keeps the atoms of its first charge, and has no attraction between electron and hole. Each method's edges are its own highest filled and lowest empty levels of the same cell with nothing added. They can be tail states, and they and the film's own traps can lie on the miscoordinated atoms that a fast quench leaves. U is the level at which a charge gains an electron less that at which it loses one. It is given only at sites where every carrier is on or beside the defect, and the spin on the Y changes in both steps with no bond between anions made or broken, so its mean needn't be the difference of the mean levels. A carrier counts as spread if under about half of it lies in a sphere of 15 atoms' volume. So small a cell can't hold a shallow, hydrogen-like state. A state with no unpaired electron is spin-restricted. Each method has its own state of each charge, which is the lowest that it found, except that one with a spread carrier has to be 0.7 eV lower to count, and one with a carrier trapped elsewhere 0.5 eV. Charges that weren't tried can be lower, as the film itself can trap further carriers. A bond is any contact within 0.45 Å of the covalent radii's sum that no third atom bridges at over 80°. Formation energies have the Fermi level at the method's own valence edge, and exchange atoms with hcp Y and Ge. They leave out what the glass itself gained, where undoing the defect shows a gain. If the Y held all the change, its formal valence would be the charge plus 4. An atom's spin or share is that in its Voronoi cell.", "charges_tried": ["0", "−1"], "site": "4 of 6", "place_angstrom": [9.19, 2.96, 6.04], "bonds_of_the_Ge_that_was_there_in_r2scan": "O at 1.74, O at 1.74, O at 1.75, O at 1.76 Å", "the_host_cells_atoms_by_number_of_bonds_in_r2scan": {"Ge": {"4": 35, "5": 1}, "O": {"2": 71, "3": 1}}, "structure_before_relaxing_made_from_the_r2scan_host": {"lattice_angstrom": [[11.869, 0.055, -0.05], [0.055, 12.059, -0.165], [-0.05, -0.165, 12.231]], "positions_angstrom": {"Ge1": [2.55, 2.88, 2.69], "Ge2": [0.16, 8.13, 9.55], "Ge3": [2.22, 9.86, 6.77], "Ge4": [2.23, 8.12, 4.3], "Ge5": [11.21, 7.44, 3.66], "Ge6": [11.16, 3.97, 8.07], "Ge7": [5.9, 1.23, 11.0], "Ge8": [8.82, 8.25, 9.52], "Ge9": [4.68, 5.85, 8.45], "Ge10": [6.89, 10.37, 10.67], "Ge11": [6.5, 4.24, 6.69], "Ge12": [1.86, 4.73, -0.04], "Ge13": [11.54, 9.73, 1.49], "Ge14": [11.7, 7.22, 0.14], "Ge15": [7.9, 3.45, 0.23], "Ge16": [6.11, 8.48, 0.77], "Ge17": [5.13, 2.55, 4.39], "Ge18": [2.1, 11.96, 1.6], "Ge19": [2.7, 9.53, 9.87], "Ge20": [6.92, 7.27, 6.94], "Ge21": [1.34, 5.29, 4.46], "Ge22": [8.05, 2.07, 3.3], "Ge23": [4.08, 11.91, 5.46], "Ge24": [1.48, 6.04, 7.77], "Ge25": [4.33, 10.14, 2.8], "Ge26": [8.66, 8.74, 4.87], "Ge27": [9.0, 0.45, 7.82], "Ge28": [9.6, 11.22, 3.54], "Ge29": [2.97, 0.39, 11.22], "Ge30": [4.07, 6.73, 11.26], "Ge31": [6.05, 11.85, 8.08], "Ge32": [10.84, 10.35, 6.32], "Ge33": [8.56, 6.64, -0.04], "Ge34": [0.94, 2.29, 9.94], "Ge35": [9.85, 2.2, 10.27], "O36": [4.37, 1.22, 11.84], "O37": [3.28, 5.21, 11.53], "O38": [9.49, 7.68, 3.72], "O39": [2.87, 8.48, 5.87], "O40": [5.21, 7.05, 7.27], "O41": [9.08, 0.69, 3.06], "O42": [11.48, 9.03, -0.09], "O43": [8.48, 9.67, 10.5], "O44": [2.34, 1.27, 9.86], "O45": [1.59, 5.37, 6.18], "O46": [4.82, 11.51, 6.96], "O47": [8.25, 10.3, 4.19], "O48": [10.06, 11.11, 7.69], "O49": [2.01, 1.22, 2.9], "O50": [0.86, 10.82, 2.06], "O51": [10.17, 6.46, 0.57], "O52": [7.54, 5.65, 6.63], "O53": [7.71, 5.16, 0.26], "O54": [5.86, 9.32, 11.59], "O55": [7.14, 8.13, 5.43], "O56": [6.97, 11.96, 11.39], "O57": [2.97, 5.57, 8.55], "O58": [11.41, 1.43, 10.43], "O59": [11.81, 8.03, 2.08], "O60": [10.42, 8.44, 8.9], "O61": [5.25, 6.39, 10.01], "O62": [7.65, 2.96, 6.9], "O63": [6.16, 10.44, 9.09], "O64": [4.88, 11.04, 4.17], "O65": [0.99, 5.97, 0.82], "O66": [6.55, 1.58, 4.04], "O67": [5.6, 1.16, 9.27], "O68": [3.53, 10.83, 10.68], "O69": [0.2, 6.82, 10.7], "O70": [10.42, 4.11, 6.49], "O71": [7.63, 2.86, 1.83], "O72": [0.49, 8.37, 4.62], "O73": [2.22, 3.44, 1.09], "O74": [8.57, 6.8, 10.47], "O75": [0.52, 10.03, 7.06], "O76": [4.27, 3.02, 2.95], "O77": [3.05, 8.03, 10.7], "O78": [5.58, 4.02, 5.22], "O79": [4.06, 1.57, 5.38], "O80": [1.22, 7.71, 8.17], "O81": [4.9, 7.24, 0.55], "O82": [5.77, 9.34, 2.24], "O83": [9.91, 8.88, 6.08], "O84": [9.36, 2.65, 11.87], "O85": [0.59, 2.75, 8.27], "O86": [3.69, 11.22, 1.59], "O87": [1.74, 0.5, 0.17], "O88": [1.66, 3.67, 3.96], "O89": [2.48, 11.26, 5.71], "O90": [5.43, 4.32, 8.06], "O91": [10.85, 11.23, 4.78], "O92": [9.81, 1.43, 6.62], "O93": [7.74, 8.15, 8.17], "O94": [8.78, 1.07, 9.45], "O95": [2.99, 9.04, 3.05], "O96": [2.46, 6.46, 3.79], "O97": [8.94, 3.17, 4.34], "O98": [7.73, 7.87, 0.89], "O99": [10.05, 10.32, 2.1], "O100": [0.96, 9.63, 10.01], "O101": [9.92, 3.64, 9.26], "O102": [11.85, 5.51, 8.38], "O103": [7.47, 12.08, 7.09], "O104": [0.98, 3.76, 10.89], "O105": [3.17, 9.77, 8.22], "O106": [11.57, 5.76, 3.92], "O107": [6.6, 2.77, 11.36], "Y108": [9.19, 2.96, 6.04]}}, "gap_in_hse06_ev": 5.14, "gap_in_r2scan_ev": 3.87, "levels": [{"charges": "0/−1", "above_valence_edge_in_hse06_ev": 2.02, "below_conduction_edge_in_hse06_ev": 3.12, "above_valence_edge_in_r2scan_ev": 1.21, "notes_on_hse06": ["Here the spin changes on the atoms beside the Y, and hardly on the Y itself."]}], "vertical_levels": [{"from_charge": "0", "to_charge": "−1", "above_valence_edge_in_hse06_ev": 4.03, "below_conduction_edge_in_hse06_ev": 1.11}], "states_in_hse06": [{"charge": "0", "unpaired_electrons": 1, "carriers": "on or beside the defect", "lowest_of_the_charges_tried_at_fermi_levels": "below 2.02 eV", "formation_energy_in_r2scan_ev": -2.4, "bonds_of_the_added_Y": "O at 2.04, O at 2.23, O at 2.33, O at 2.34, O at 2.51, O at 2.56 Å", "atoms_with_most_spin": [{"atom": "O92", "spin": 0.83, "from_the_added_atom_angstrom": 2.3, "bonds": "Ge at 1.81, Y at 2.33 Å"}, {"atom": "O62", "spin": 0.13, "from_the_added_atom_angstrom": 2.3, "bonds": "Ge at 1.72, Ge at 2.11, Y at 2.34 Å"}], "other_minima": [{"uncorrected_energy_over_this_in_hse06_ev": 0.67, "unpaired_electrons": 1}], "unpaired_electrons_tried_in_either_method": [1], "starts": {"HSE06": 3, "r²SCAN": 11}, "largest_force_ev_per_angstrom": 0.034, "relaxed_positions_of_atoms_that_moved_over_0.15_angstrom": {"Ge1": [2.38, 2.92, 2.81], "Ge3": [2.09, 9.95, 6.79], "Ge4": [2.11, 8.02, 4.43], "Ge5": [11.1, 7.57, 3.95], "Ge6": [11.89, 3.78, 7.69], "Ge8": [8.85, 8.1, 9.49], "Ge9": [4.91, 5.86, 8.53], "Ge10": [7.12, 10.42, 10.58], "Ge13": [11.53, 9.65, 1.63], "Ge15": [7.9, 3.54, -0.15], "Ge18": [2.06, 11.92, 1.81], "Ge20": [6.97, 7.24, 6.79], "Ge21": [1.0, 5.13, 4.84], "Ge22": [8.1, 2.29, 2.91], "Ge23": [4.17, 11.77, 5.5], "Ge24": [1.77, 6.09, 7.84], "Ge25": [4.3, 9.97, 2.9], "Ge26": [8.55, 9.18, 5.03], "Ge27": [8.79, 1.22, 7.32], "Ge28": [9.6, 11.42, 3.37], "Ge29": [3.05, 0.22, 11.42], "Ge31": [6.18, 11.85, 7.97], "Ge32": [10.8, 10.89, 6.27], "Ge34": [1.07, 2.19, 10.0], "Ge35": [9.91, 2.49, 9.78], "O36": [4.54, 0.99, 11.87], "O38": [9.42, 7.89, 4.21], "O39": [2.76, 8.53, 5.97], "O40": [5.31, 6.92, 7.19], "O41": [9.22, 0.95, 3.0], "O42": [11.69, 8.92, 0.06], "O43": [8.62, 9.53, 10.47], "O44": [2.36, 1.05, 10.06], "O45": [2.01, 5.51, 6.23], "O46": [4.91, 11.3, 6.98], "O47": [8.21, 10.56, 4.02], "O48": [10.29, 12.22, 7.25], "O49": [1.92, 1.24, 3.03], "O50": [0.9, 10.69, 2.21], "O52": [7.62, 5.63, 6.31], "O54": [6.01, 9.52, 11.57], "O55": [7.07, 8.4, 5.52], "O56": [7.23, 12.06, 11.17], "O57": [3.21, 5.61, 8.67], "O58": [11.34, 1.62, 10.26], "O59": [11.54, 8.01, 2.32], "O60": [10.4, 8.28, 8.74], "O61": [5.36, 6.45, 10.09], "O62": [7.96, 3.09, 6.79], "O63": [6.56, 10.45, 8.93], "O64": [4.91, 10.78, 4.29], "O66": [6.56, 1.79, 3.61], "O68": [3.42, 10.62, 10.9], "O69": [-0.01, 6.76, 10.63], "O70": [11.67, 4.0, 5.98], "O71": [7.9, 2.46, 1.19], "O72": [0.42, 8.5, 4.8], "O75": [0.38, 10.23, 7.05], "O76": [4.08, 3.14, 3.14], "O77": [2.96, 7.9, 10.52], "O78": [5.56, 3.9, 5.33], "O79": [4.3, 1.41, 5.36], "O81": [4.83, 7.46, 0.47], "O83": [9.55, 9.65, 6.37], "O84": [9.34, 3.37, 11.15], "O85": [1.16, 2.55, 8.27], "O86": [3.63, 11.18, 1.83], "O87": [1.82, 0.48, 0.36], "O88": [1.31, 3.71, 3.91], "O90": [5.77, 4.37, 8.18], "O91": [10.89, 11.33, 4.56], "O92": [9.47, 1.92, 5.79], "O93": [7.74, 7.84, 8.19], "O94": [8.65, 1.54, 9.06], "O95": [3.06, 8.77, 3.17], "O96": [1.88, 6.4, 3.87], "O97": [8.72, 3.7, 3.65], "O99": [10.05, 10.48, 1.95], "O100": [0.82, 9.56, 10.04], "O101": [10.29, 3.47, 8.34], "O102": [12.25, 5.31, 8.41], "O103": [7.42, 12.33, 6.84], "O104": [1.14, 3.68, 10.91], "O105": [2.98, 9.94, 8.28], "O106": [11.19, 5.88, 4.47], "O107": [6.53, 2.83, 11.09], "Y108": [9.51, 4.23, 5.45]}}, {"charge": "−1", "unpaired_electrons": 0, "lowest_of_the_charges_tried_at_fermi_levels": "above 2.02 eV", "formation_energy_in_r2scan_ev": -1.2, "correction_included_in_hse06_ev": 0.17, "bonds_of_the_added_Y": "O at 2.09, O at 2.10, O at 2.18, O at 2.31, O at 2.61, O at 2.75 Å", "unpaired_electrons_tried_in_either_method": [0], "starts": {"HSE06": 1, "r²SCAN": 7}, "largest_force_ev_per_angstrom": 0.042, "relaxed_positions_of_atoms_that_moved_over_0.15_angstrom": {"Ge1": [2.3, 2.91, 2.78], "Ge4": [2.15, 7.89, 4.36], "Ge6": [11.8, 3.87, 7.68], "Ge11": [6.37, 4.02, 6.68], "Ge15": [7.99, 3.52, -0.09], "Ge17": [5.08, 2.52, 4.18], "Ge18": [2.1, 11.88, 1.82], "Ge20": [7.0, 7.1, 6.84], "Ge21": [0.94, 5.08, 4.83], "Ge22": [8.09, 2.22, 2.95], "Ge24": [1.63, 6.15, 7.87], "Ge25": [4.36, 9.92, 3.01], "Ge27": [8.91, 0.59, 7.44], "Ge29": [3.03, 0.27, 11.38], "Ge35": [9.87, 2.42, 9.69], "O36": [4.46, 1.06, 11.94], "O38": [9.45, 7.83, 3.64], "O39": [2.75, 8.34, 5.93], "O41": [9.12, 0.83, 3.21], "O44": [2.35, 1.18, 10.08], "O45": [1.87, 5.54, 6.27], "O46": [4.64, 11.75, 7.11], "O48": [9.95, 11.22, 7.52], "O49": [1.82, 1.23, 2.96], "O50": [0.95, 10.63, 2.17], "O52": [7.52, 5.44, 6.52], "O56": [7.09, 11.99, 11.29], "O57": [3.08, 5.78, 8.73], "O58": [11.35, 1.64, 10.2], "O62": [7.51, 2.79, 6.81], "O64": [4.99, 10.63, 4.47], "O66": [6.43, 1.77, 3.37], "O70": [11.55, 4.07, 5.98], "O71": [8.27, 2.44, 1.23], "O73": [1.98, 3.44, 1.16], "O76": [4.02, 3.14, 2.96], "O78": [5.4, 3.88, 5.23], "O79": [4.14, 1.33, 5.05], "O84": [9.28, 3.36, 11.02], "O85": [1.12, 2.66, 8.25], "O86": [3.69, 11.2, 2.02], "O87": [1.83, 0.32, 0.34], "O88": [1.34, 3.59, 4.04], "O89": [2.52, 11.13, 5.64], "O92": [9.72, 1.47, 6.23], "O93": [7.83, 7.94, 8.09], "O94": [8.76, 1.24, 9.09], "O95": [3.13, 8.7, 3.16], "O96": [1.99, 6.24, 3.85], "O97": [8.63, 3.54, 3.86], "O99": [10.04, 10.48, 2.05], "O101": [10.19, 3.48, 8.3], "O102": [12.11, 5.38, 8.45], "O103": [7.36, 12.02, 6.96], "O106": [11.25, 5.83, 4.21], "Y108": [9.33, 3.5, 5.83]}}]}